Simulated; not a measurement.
{"formula": "LiCd2GaS4", "space_group": "I-42m", "property": "effective masses", "method": {"name": "r²SCAN without spin–orbit coupling or phonons, as the bare bands' conductivity masses, averaged over each edge's carriers at 300 K", "program": "The DFT code and BoltzTraP2 26.3.1", "known_error": "In our tests against HSE06 with spin–orbit coupling, r²SCAN's mean masses were 8% off for the electrons of 12 semiconductors and 13% off for the holes of nine, which were mostly too light."}, "notes": ["A carrier's mass is the harmonic mean over directions.", "The distance to the next band is the least at one k-point, among the states within 0.1 eV of the edge.", "Spin–orbit coupling splits a degenerate valence top, and can make the holes' density-of-states mass lighter.", "The remaining notes are on the crystal's structure and ground state.", "The gap in r²SCAN is typically 20 to 30% too narrow, by our tests."], "values": {"electron_mass_mₑ": 0.24, "electron_masses_by_direction_mₑ": {"in the ab plane": 0.24, "along c": 0.25}, "electron_density_of_states_mass_mₑ": 0.24, "effective_density_of_conduction_states_at_300_K_per_cm3": 2.9e+18, "conduction_bottom_at": "Γ", "distance_to_the_next_conduction_band_eV": 1.55, "hole_mass_mₑ": 1.1, "hole_masses_by_direction_mₑ": {"in the ab plane": 1.1, "along c": 1.1}, "hole_density_of_states_mass_mₑ": 2.0, "effective_density_of_valence_states_at_300_K_per_cm3": 7.3e+19, "valence_top_at": "Γ", "distance_to_the_next_valence_band_eV": 0.0}, "structure": {"cell": {"a": 5.745, "c": 11.006}, "sites": [["Li", "2a", 0, 0, 0], ["Cd", "4d", 0, 0.5, 0.25], ["Ga", "2b", 0, 0, 0.5], ["S", "8i", 0.2366, 0.2366, 0.3874]], "relaxed_in": "r²SCAN", "starting_structure": "a calculated one, made by putting other elements into a structure from the Materials Project or the Crystallography Open Database and relaxing it with the learned potential PET-OMat"}, "ground_state": {"method": "r²SCAN", "program": "dft", "energy_above_hull_meV_per_atom": 6, "magnetic_order": "none"}, "notes_on_the_results": {"notes": ["Two bands meet at the valence top, to within 5 meV."]}, "run_times": {"this_property": ["r²SCAN single point with band energies, 2 runs (8 atoms, 75 k-points): 16 s (bands at 38 k-points) and 27 s (bands at 101 k-points) on 4 vCPUs (Intel Xeon).", "r²SCAN single point with band energies, 4 runs (8 atoms, 75 k-points): from 13 s (bands at 256 k-points) to 25 s (bands at 178 k-points) on 16 vCPUs (Intel Xeon), summing to 77 s.", "BoltzTraP2, band interpolation and Boltzmann transport (8 atoms, 4 bands, 549 irreducible k-points): 17 s on 4 vCPUs (AMD EPYC).", "Together these used 25 vCPU-minutes."]}}